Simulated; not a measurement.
{"material": "amorphous SiO₂/largely crystalline HfO₂ with an oxide layer of 75% Ta and 25% Ce", "family": "dipole layers between amorphous silica and largely crystalline hafnia", "design": {"dopant": "Ce", "codopant": "Ta", "share": 75}, "added_cations_1e14_per_cm2": {"Ce": 1.81, "Ta": 5.44}, "method": "Learned potentials made this structure. NEP89 quenched the two films, and PET-MAD relaxed them, and then, with every mass set to 25 u, melted the middle of the stack at 5000 K, held it at 3200 K for 4.5 ps, cooled it to 1400 K in 9 ps and then to 100 K, and relaxed it. r²SCAN at 500 eV (PAW, Γ point, dipole correction) then relaxed it for up to 12 steps, towards 0.12 eV/Å. Atoms tagged 0 stayed where the potentials put them, and those tagged 2 moved as one body. The undoped stacks' and crystalline oxides' values were calculated beforehand in the DFT code, with the same PAW files. A threshold shift is the vacuum step of a blank, which is the same stack with a layer of HfO₂, less this stack's.", "check_against_measurements": "This method missed its check: for six elements, differences between mean shifts were 0.32 V off, where 0.25 was allowed and predicting no change gives 0.44. That supports a large change's direction, and not its size. The other quantities are unchecked. No measured shift was compared for Ce.", "limits": "There is no silicon channel, gate metal or fixed charge, and the layer was put at the interface by hand. The potentials have no explicit long-range electrostatics. PET-MAD's energies favour large dipoles more than r²SCAN's do, so it probably exaggerates differences between layers. The slab's free faces can set its gap. The melt's height is fixed by an assumed volume for each oxide, which the added thickness mostly repeats.", "note": "This is one small glass. Its step scatters from glass to glass by 0.6 to 1.2 V, depending on the layer, so only the mean of many is a prediction. A state's shares are as the DFT code divides it among the atoms, and another division would give other shares.", "zero_of_the_shifts": "The blank only adds HfO₂ to HfO₂, which should shift nothing, yet its vacuum step lies 0.26 ± 0.05 V from that of the stack with no layer, for an unknown cause. So the zero of these shifts is unsure by about that much, and those from the blank were mostly more negative than the measured ones.", "threshold_shift_of_all_cells_V": {"mean": -0.377, "standard_error": 0.063, "cells": 125, "mean_from_the_stack_with_no_layer": -0.113}, "r2SCAN": {"vacuum_step_hafnia_less_silica_eV": -0.664, "slab_gap_eV": 1.182, "highest_filled_state_shares": {"O": 0.96, "Si": 0.0, "Hf": 0.04, "Ta": 0.0, "Ce": 0.0}, "lowest_empty_state_shares": {"O": 0.03, "Si": 0.0, "Hf": 0.0, "Ta": 0.0, "Ce": 0.97}, "threshold_shift_V": -0.701, "largest_force_left_eV_per_angstrom": 0.114, "dopants": {"Ce": {"effective_coordination_number": 4.73, "oxygen_bond_angstrom": 2.215, "share_of_its_oxygens_on_Si": 0.0, "share_of_its_oxygens_on_Hf": 0.64}, "Ta": {"effective_coordination_number": 4.97, "oxygen_bond_angstrom": 1.929, "share_of_its_oxygens_on_Si": 0.12, "share_of_its_oxygens_on_Hf": 0.5}}, "Si_O_Si_bridges": 46, "oxygens_on_one_Si": 4, "O_O_bonds": 0}, "structure_from_the_learned_potentials": {"cell_angstrom": [10.5, 10.5, 30.0], "elements": "O O O O O Si Si O Si Si Si Si O O O O O O Si O O O Si O Si Si O Si Si O O O O O O Si O O O O Si O O O O Si Si Si O O O Si Si Si O O O O O O O Si O O O Si O O Si Si O O Hf O O O Hf Hf O O O O Hf O O Hf O O Hf O Hf O O O Hf O O O O O Hf Hf O O O O O O O Hf O O O O O O O Hf Hf Hf Hf O O O O O Hf O O Hf Hf O O Hf Hf O O Hf Hf O Hf Hf O O O Ta O Ce O O O Ta O O O O O O O O O O O Ta Ta Ta O Ce Ta O O", "tags": "000111011101001011000011101100111010001100010100101011000010011110001111122112112121112111222211122221122222211211121122211122222212112112111221111111111111111111111111111", "positions_angstrom": [[0.65, 7.372, 8.736], [7.923, 1.244, 8.964], [8.606, 9.774, 5.951], [2.811, 2.739, 12.577], [2.708, 0.434, 11.227], [7.623, 6.975, 10.111], [7.054, 9.508, 6.394], [7.619, 5.757, 11.211], [8.083, 2.822, 9.278], [6.695, 5.36, 12.492], [3.577, 5.791, 7.326], [5.096, 7.688, 11.497], [9.646, 9.429, 8.259], [1.666, 3.479, 5.399], [6.348, 7.876, 10.502], [0.365, 2.667, 7.497], [8.728, 2.144, 12.561], [3.732, 7.262, 10.726], [6.63, 6.561, 7.129], [2.725, 1.775, 7.021], [2.504, 6.864, 6.727], [7.392, 6.573, 8.574], [3.611, 1.695, 11.692], [0.273, 1.305, 11.179], [5.39, 3.664, 10.708], [6.426, 0.661, 8.702], [5.704, 0.292, 10.107], [9.936, 2.612, 11.581], [10.016, 9.482, 6.691], [9.395, 3.806, 5.627], [9.298, 3.216, 10.231], [9.009, 7.779, 10.256], [4.965, 9.14, 12.152], [0.58, 0.2, 6.508], [4.186, 2.619, 10.473], [1.262, 1.297, 7.511], [8.175, 3.65, 7.94], [7.003, 2.709, 5.7], [6.675, 3.176, 9.946], [4.92, 5.102, 10.166], [0.353, 3.848, 6.351], [1.536, 0.612, 8.939], [5.041, 6.431, 7.418], [0.388, 3.748, 12.19], [3.737, 4.37, 6.581], [8.305, 0.703, 13.203], [5.783, 1.675, 6.01], [3.136, 2.977, 6.016], [4.931, 1.14, 12.453], [4.432, 2.27, 5.282], [1.293, 1.652, 14.366], [7.929, 3.869, 6.353], [3.42, 5.727, 10.262], [1.276, 0.273, 10.486], [6.676, 9.743, 7.967], [6.801, 7.912, 6.224], [5.627, 1.62, 7.644], [6.175, 0.134, 5.568], [9.178, 7.726, 17.998], [0.434, 5.36, 6.968], [0.163, 8.031, 6.274], [10.22, 8.482, 9.456], [0.623, 9.295, 10.531], [5.846, 3.982, 12.245], [6.579, 6.982, 18.558], [0.928, 6.899, 7.18], [2.892, 5.455, 8.758], [7.207, 5.324, 6.242], [5.779, 10.473, 11.704], [1.923, 4.087, 12.575], [2.507, 5.084, 11.424], [2.018, 4.612, 14.099], [10.097, 9.509, 17.912], [1.465, 0.218, 22.705], [10.209, 8.324, 24.715], [0.086, 1.639, 16.464], [5.005, 2.598, 20.316], [3.212, 1.635, 23.188], [1.169, 9.432, 15.941], [10.204, 7.262, 21.094], [6.713, 0.265, 24.659], [9.131, 10.066, 16.102], [10.21, 6.884, 23.191], [5.779, 4.113, 15.624], [6.818, 6.795, 21.13], [8.438, 4.303, 20.815], [4.96, 7.998, 22.901], [5.798, 7.248, 15.748], [1.488, 7.771, 20.326], [3.816, 9.104, 17.012], [4.961, 9.471, 24.29], [8.472, 5.47, 22.705], [3.211, 0.266, 24.661], [8.458, 7.996, 22.903], [1.077, 3.352, 15.517], [3.329, 1.6, 21.143], [5.087, 3.413, 18.414], [6.707, 8.324, 24.718], [4.961, 2.75, 22.898], [6.713, 5.514, 24.66], [4.961, 4.221, 24.288], [1.62, 4.506, 20.71], [0.258, 3.96, 17.376], [10.214, 5.515, 24.665], [3.211, 5.516, 24.663], [3.212, 8.326, 24.715], [8.472, 0.218, 22.705], [1.464, 5.468, 22.706], [10.213, 0.264, 24.663], [10.17, 5.913, 17.82], [9.483, 9.37, 19.883], [8.462, 2.747, 22.903], [1.374, 2.752, 19.635], [10.306, 4.067, 21.315], [5.556, 1.218, 16.401], [1.461, 7.996, 22.904], [10.187, 1.175, 21.118], [10.274, 2.302, 18.446], [3.21, 6.886, 23.19], [6.709, 6.885, 23.191], [1.462, 9.471, 24.29], [3.018, 6.703, 21.069], [6.956, 9.434, 20.363], [4.637, 8.232, 19.373], [4.966, 0.222, 22.705], [10.213, 3.074, 24.712], [8.462, 9.47, 24.29], [6.71, 3.075, 24.714], [1.464, 2.747, 22.901], [1.464, 4.22, 24.29], [8.216, 7.675, 19.88], [3.214, 3.074, 24.714], [1.322, 8.336, 18.371], [1.588, 0.778, 20.535], [6.71, 1.637, 23.189], [6.354, 4.158, 20.632], [6.658, 1.546, 21.123], [8.465, 4.22, 24.29], [4.886, 9.838, 20.509], [3.658, 4.172, 20.524], [8.327, 0.554, 20.422], [10.213, 1.634, 23.188], [4.962, 5.471, 22.704], [1.169, 5.849, 19.328], [2.603, 9.514, 20.578], [2.382, 7.863, 16.634], [3.773, 6.551, 17.165], [5.076, 5.931, 20.157], [0.973, 6.518, 16.463], [8.503, 5.428, 16.635], [3.041, 3.164, 16.271], [7.483, 0.672, 16.534], [7.824, 2.612, 16.643], [7.53, 0.914, 14.603], [9.689, 10.4, 13.517], [8.811, 5.651, 19.465], [8.607, 0.621, 18.255], [6.648, 9.547, 17.185], [4.917, 0.796, 19.296], [8.667, 2.661, 19.633], [5.509, 6.552, 12.648], [7.322, 10.432, 12.175], [0.805, 0.492, 18.686], [0.242, 0.292, 15.082], [5.441, 8.112, 17.448], [4.828, 2.885, 16.688], [2.965, 7.479, 14.834], [4.37, 5.991, 14.99], [8.014, 4.17, 15.473], [9.678, 3.713, 14.823], [7.456, 5.19, 13.874]]}, "structure_after_r2SCAN": {"cell_angstrom": [10.5, 10.5, 30.0], "elements": "O O O O O Si Si O Si Si Si Si O O O O O O Si O O O Si O Si Si O Si Si O O O O O O Si O O O O Si O O O O Si Si Si O O O Si Si Si O O O O O O O Si O O O Si O O Si Si O O Hf O O O Hf Hf O O O O Hf O O Hf O O Hf O Hf O O O Hf O O O O O Hf Hf O O O O O O O Hf O O O O O O O Hf Hf Hf Hf O O O O O Hf O O Hf Hf O O Hf Hf O O Hf Hf O Hf Hf O O O Ta O Ce O O O Ta O O O O O O O O O O O Ta Ta Ta O Ce Ta O O", "tags": "000111011101001011000011101100111010001100010100101011000010011110001111122112112121112111222211122221122222211211121122211122222212112112111221111111111111111111111111111", "positions_angstrom": [[0.65, 7.372, 8.736], [7.923, 1.244, 8.964], [8.606, 9.774, 5.951], [2.801, 2.887, 12.671], [2.611, 0.577, 11.282], [7.599, 7.023, 10.106], [7.054, 9.508, 6.394], [7.558, 5.843, 11.24], [8.044, 2.834, 9.282], [6.589, 5.488, 12.5], [3.577, 5.791, 7.326], [5.048, 7.791, 11.42], [9.646, 9.429, 8.259], [1.666, 3.479, 5.399], [6.335, 7.958, 10.465], [0.365, 2.667, 7.497], [8.663, 2.302, 12.572], [3.706, 7.35, 10.618], [6.63, 6.561, 7.129], [2.725, 1.775, 7.021], [2.504, 6.864, 6.727], [7.392, 6.573, 8.574], [3.535, 1.822, 11.748], [0.155, 1.337, 11.145], [5.368, 3.723, 10.724], [6.426, 0.661, 8.702], [5.69, 0.357, 10.114], [9.888, 2.686, 11.576], [10.016, 9.482, 6.691], [9.395, 3.806, 5.627], [9.247, 3.28, 10.224], [9.002, 7.797, 10.251], [4.906, 9.227, 12.104], [0.58, 0.2, 6.508], [4.123, 2.717, 10.514], [1.262, 1.297, 7.511], [8.175, 3.65, 7.94], [7.003, 2.709, 5.7], [6.624, 3.184, 9.936], [4.912, 5.168, 10.18], [0.353, 3.848, 6.351], [1.536, 0.612, 8.939], [5.041, 6.431, 7.418], [0.376, 3.812, 12.143], [3.737, 4.37, 6.581], [8.187, 0.913, 13.286], [5.783, 1.675, 6.01], [3.136, 2.977, 6.016], [4.856, 1.23, 12.469], [4.432, 2.27, 5.282], [1.091, 1.998, 14.43], [7.929, 3.869, 6.353], [3.403, 5.783, 10.258], [1.218, 0.333, 10.494], [6.676, 9.743, 7.967], [6.801, 7.912, 6.224], [5.627, 1.62, 7.644], [6.175, 0.134, 5.568], [9.022, 8.097, 18.134], [0.434, 5.36, 6.968], [0.163, 8.031, 6.274], [10.226, 8.492, 9.462], [0.614, 9.33, 10.534], [5.834, 4.06, 12.255], [6.387, 7.378, 18.668], [0.928, 6.899, 7.18], [2.892, 5.455, 8.758], [7.207, 5.324, 6.242], [5.719, 10.58, 11.721], [1.872, 4.214, 12.611], [2.495, 5.192, 11.45], [1.872, 4.826, 14.101], [9.908, 9.888, 18.051], [1.249, 0.635, 22.834], [9.994, 8.74, 24.844], [-0.064, 2.0, 16.56], [4.785, 2.989, 20.452], [2.996, 2.052, 23.318], [1.049, 9.79, 16.057], [9.989, 7.689, 21.209], [6.498, 0.682, 24.789], [8.988, 10.432, 16.225], [9.994, 7.3, 23.321], [5.586, 4.542, 15.777], [6.624, 7.185, 21.25], [8.23, 4.703, 20.952], [4.745, 8.415, 23.031], [5.623, 7.696, 15.817], [1.291, 8.164, 20.457], [3.646, 9.477, 17.132], [4.746, 9.888, 24.419], [8.257, 5.886, 22.835], [2.996, 0.682, 24.791], [8.243, 8.412, 23.033], [0.907, 3.675, 15.605], [3.104, 2.02, 21.273], [4.883, 3.789, 18.552], [6.492, 8.741, 24.847], [4.745, 3.166, 23.027], [6.497, 5.931, 24.79], [4.746, 4.637, 24.418], [1.399, 4.882, 20.859], [0.061, 4.328, 17.476], [9.999, 5.931, 24.794], [2.996, 5.933, 24.792], [2.997, 8.742, 24.845], [8.257, 0.635, 22.835], [1.248, 5.885, 22.835], [9.998, 0.68, 24.792], [9.99, 6.276, 17.946], [9.244, 9.78, 19.983], [8.246, 3.163, 23.032], [1.136, 3.15, 19.766], [10.087, 4.459, 21.481], [5.413, 1.623, 16.487], [1.245, 8.413, 23.034], [9.972, 1.558, 21.245], [10.059, 2.682, 18.546], [2.994, 7.302, 23.32], [6.493, 7.302, 23.321], [1.246, 9.887, 24.42], [2.823, 7.124, 21.197], [6.743, 9.835, 20.512], [4.447, 8.629, 19.479], [4.751, 0.639, 22.834], [9.998, 3.49, 24.842], [8.246, 9.886, 24.42], [6.494, 3.492, 24.844], [1.249, 3.163, 23.031], [1.248, 4.636, 24.42], [8.025, 8.068, 20.009], [2.998, 3.491, 24.844], [1.154, 8.717, 18.485], [1.374, 1.186, 20.667], [6.495, 2.053, 23.319], [6.139, 4.554, 20.768], [6.448, 1.959, 21.248], [8.249, 4.637, 24.419], [4.673, 10.217, 20.648], [3.446, 4.574, 20.66], [8.112, 0.961, 20.561], [9.997, 2.05, 23.318], [4.747, 5.888, 22.833], [0.964, 6.227, 19.473], [2.385, 9.915, 20.709], [2.206, 8.227, 16.772], [3.62, 6.92, 17.258], [4.873, 6.317, 20.296], [0.823, 6.878, 16.597], [8.338, 5.826, 16.711], [2.863, 3.502, 16.382], [7.324, 1.044, 16.619], [7.677, 2.986, 16.707], [7.402, 1.222, 14.667], [9.56, 10.622, 13.645], [8.618, 6.028, 19.585], [8.397, 1.034, 18.345], [6.488, 9.928, 17.3], [4.69, 1.177, 19.444], [8.478, 3.066, 19.758], [5.391, 6.663, 12.595], [7.234, 10.578, 12.274], [0.593, 0.878, 18.819], [0.09, 0.616, 15.193], [5.272, 8.51, 17.565], [4.651, 3.273, 16.817], [2.798, 7.838, 14.948], [4.238, 6.414, 15.071], [7.864, 4.547, 15.566], [9.523, 4.094, 14.905], [7.28, 5.451, 13.926]]}, "run_times": ["melt and quench of 2 cells with the learned potential PET-MAD, 64 runs (171 atoms): 2,213 to 5,624 s each on 4 vCPUs (AMD EPYC, Intel Xeon).", "r²SCAN relaxation, 128 runs (171 atoms): 453 to 12,162 s each on 16 vCPUs (AMD EPYC, Intel Xeon).", "HSE06 single point, 4 runs (171 atoms): 829 to 1,451 s each on 16 vCPUs (Intel Xeon)."]}